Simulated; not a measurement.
{"formula": "La6Sn2CN", "space_group": "Fm-3m", "property": "Mössbauer parameters", "of": {"nucleus": "119Sn"}, "method": {"name": "r²SCAN", "program": "dft", "known_error": "In our tests its isomer shifts missed 27 measured ones by 0.12 mm/s on average, and its splittings were typically a quarter off, and too large for tin(II)."}, "notes": ["The parameters are for atoms at rest. Velocities are for the γ ray of 23.87 keV.", "The isomer shift is against CaSnO₃ or SnO₂, from the density at the nucleus by a straight line that is fitted to the measured shifts of 27 sites. How well it ranks similar crystals hasn't been tested.", "The values leave out spin–orbit coupling."], "structure": {"cell": {"a": 10.33}, "sites": [["La", "24e", 0.2508, 0, 0], ["Sn", "8c", 0.25, 0.25, 0.25], ["C", "4a", 0, 0, 0], ["N", "4b", 0.5, 0.5, 0.5]], "relaxed_in": "r²SCAN", "starting_structure": "a calculated one from the Alexandria database"}, "values": {"sites": {"Sn": {"isomer_shift_mm_per_s": 1.77, "quadrupole_splitting_mm_per_s": 0}}}, "ground_state": {"method": "r²SCAN", "program": "dft", "energy_above_hull_meV_per_atom": 0, "magnetic_order": "none"}, "notes_on_the_results": {"notes": ["By Löwdin's projections, Sn's valence shell holds 1.41 s and 3.16 p electrons. These counts move charge from anions to cations, so they compare only between sites with like neighbours, and to about 0.03 electron. In a few test crystals an s electron was worth about +3.6 mm/s of shift, and a p electron −0.4."]}, "run_times": {"this_property": ["r²SCAN single point with electric field gradients, 2 runs (10 atoms): 16 s (9×9×9 k-mesh) and 25 s (11×11×11 k-mesh) on 4 vCPUs (AMD EPYC).", "r²SCAN single point (10 atoms, 7×7×7 k-mesh): 16 s on 4 vCPUs (AMD EPYC).", "Together these used 3.8 vCPU-minutes."]}}